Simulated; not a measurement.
{"formula": "AuAlTe2", "space_group": "P4_2/m", "property": "point defect", "of": {"defect": "interstitial H"}, "method": {"name": "DD-RSH-CAM supercell at one k-point, with the atoms held where r²SCAN+rVV10 left them after a search in PBEsol, and corrected for its size", "program": "VASP 6.6.1, with our DFT code for the band gap and the permittivities, and pydefect 0.10.1 for the correction", "known_error": "Hydrogen's levels were 0.13 eV from measured ones on average in eight semiconductors."}, "notes": ["Charges from +1 to −1 were calculated, in a supercell of 48 atoms whose images lie 11.1 Å apart. There, at one mean-value k-point, away from Γ, VASP relaxed eleven defect structures with PBEsol, and then, with r²SCAN+rVV10, the best at each charge that the defect held. A relaxation stops, often at its first step in the second functional, once it is predicted to gain under 4 meV more in the first or 8 meV in the second, and that gain is counted. One that runs out of steps may have up to 50 meV left. The size correction (after Kumagai and Oba) uses a static permittivity of 7.0 to 8.6 by axis.", "Only its likeliest places were calculated, so a lower one may have been missed. Only the nearest neighbours are listed, so longer bonds may be left out.", "The remaining notes are on the crystal's structure and ground state.", "The gap in r²SCAN+rVV10 is typically 20 to 30% too narrow, by our tests."], "caution": "Some of these results are doubtful; see the notes after them.", "values": {"host_band_gap_eV": 2.81, "stable_charges": [1, 0, -1], "transition_levels": [{"charges": "+1/0", "above_valence_band_eV": 1.55, "below_conduction_band_eV": 1.26}, {"charges": "0/-1", "above_valence_band_eV": 1.56, "below_conduction_band_eV": 1.25}]}, "structure": {"cell": {"a": 6.32, "c": 6.654}, "sites": [["Au", "2c", 0, 0.5, 0], ["Al", "2e", 0, 0, 0.25], ["Te", "4j", 0.2675, 0.19, 0]], "relaxed_in": "r²SCAN+rVV10", "starting_structure": "a calculated one from the Alexandria database"}, "ground_state": {"method": "r²SCAN+rVV10", "program": "our DFT code", "energy_above_hull_meV_per_atom": 64, "magnetic_order": "none"}, "notes_on_the_results": {"notes": ["VASP then ran DD-RSH-CAM on four of the defect's structures and on the perfect cell, with the atoms held. Those are the states that were stable in r²SCAN or might become so, and the hybrid hasn't tested any other charge. The valence-band top is the perfect cell's highest level, moved by r²SCAN's step from its k-point to the true top, and the gap of 2.8 eV is DD-RSH-CAM's by our DFT code. These values leave out spin–orbit coupling, which narrows the ground state's gap by 0.07 eV. DD-RSH-CAM's share of exact exchange falls from 100% at short range to 16% at long range, which is the inverse of the crystal's electronic permittivity, and is half way between at 0.4 Å. Where a band edge is made of d levels whose shell isn't full, DD-RSH-CAM's gap can be far too wide: by 1 to 3 eV in the monoxides from MnO to NiO (Liu et al., 2020, J. Phys.: Condens. Matter 32, 015502). In our tests it is 0.7 eV too wide in TiO₂, whose shell is empty, and in LiCoO₂, whose cobalt has no moment, it is 6.5 eV where HSE06 gives 4.2.", "As the Fermi level rises through the gap, the defect's charge goes from +1 to 0, then −1. (+1/0) lies 1.55 eV above the valence-band top and 1.26 eV below the conduction-band bottom. (0/−1) lies 1.56 eV above the valence-band top and 1.25 eV below the conduction-band bottom.", "Counting from the valence-band top, the study from r²SCAN+rVV10's energies, in HSE06's gap of 2.4 eV, has (+1/0) at 1.16 eV; (0/−1) at 1.22 eV. That puts (+1/0) 1.26 eV and (0/−1) 1.21 eV below HSE06's conduction-band bottom. That study's energy at a charge of 0 isn't plain r²SCAN's, whose self-interaction tends to spread a carrier. The trapped hole's energy is taken from its orbital, as calculated in the same structure without that carrier.", "At a charge of +1, it has 1 Au at 1.69 Å and 1 Te at 1.92 Å, and one Au atom has moved 1.2 Å away from it. At a charge of 0, with one unpaired electron and 73% of the atoms' spin on one Te, one Au and one H, it has 1 Au at 1.61 Å, and one Au atom has moved 0.9 Å towards it. At a charge of −1, it has 1 Au at 1.58 Å, and one Au atom has moved 1.2 Å towards it.", "With self-interaction taken out, the study in r²SCAN traps a hole 1.22 eV from the valence-band top, at a charge of 0. Methods can differ by half an eV or more on such a carrier, even on one structure.", "At a charge of −1 at least one starting structure didn't settle, or rearranged the whole cell, and is left out.", "The charge 0 is stable by only 0.01 eV, which is within this method's error, so it may not be stable at all.", "The remaining notes are on the crystal's structure and ground state.", "Another structure of this formula, one from OQMD in space group Ibam, lies 56 meV per atom below the crystal."]}, "run_times": {"this_property": ["Our DFT code, r²SCAN DFPT permittivity and Born charges with their ground state (8 atoms, 54 k-points, further k-points of its own for the field's response): 19 s on 16 vCPUs (Intel Xeon).", "Our DFT code, RPA@r²SCAN dielectric matrix at one q-point with its ground state (8 atoms, 2 k-points, 1,109 empty bands, 150 eV screening cutoff): 24 s on 16 vCPUs (Intel Xeon).", "Our DFT code, DD-RSH-CAM single point (8 atoms, 32 k-points): 21 s on 16 vCPUs (Intel Xeon).", "Our DFT code, DD-RSH-CAM's screened stand-in single point with band energies (8 atoms, 32 k-points, bands at 1 k-point): 41 s on 16 vCPUs (Intel Xeon).", "Our DFT code, r²SCAN single point, 2 runs (8 atoms): 6 s (36 k-points) and 13 s (144 k-points) on 4 vCPUs (AMD EPYC).", "Our DFT code, r²SCAN single point with band energies, 5 runs (8 atoms): from 7 s (36 k-points, bands at 15 k-points) to 17 s (5×5×5 k-mesh, bands at 4 k-points) on 4 vCPUs, summing to 57 s.", "Our DFT code, HSE06 single point with band energies (8 atoms, 32 k-points, bands at 1 k-point): 31 s on 16 vCPUs (AMD EPYC).", "Our DFT code, r²SCAN DFPT Γ-point phonons, permittivity and Born charges with their ground state (8 atoms, 54 k-points, further k-points of its own for the field's response): 28 s on 16 vCPUs (AMD EPYC).", "pydefect, finite-size charge corrections, 18 runs: 2 to 4 s each on 4 vCPUs (AMD EPYC), summing to 52 s.", "Its runs, timed or not, include those on the perfect crystal, and the semilocal search for the defect's structures."]}}